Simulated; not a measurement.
{"formula": "Sr2CoO4", "space_group": "Cmce", "property": "effective masses", "method": {"name": "r²SCAN+U without spin–orbit coupling or phonons, as the bare bands' conductivity masses, averaged over each edge's carriers at 300 K", "program": "The DFT code and BoltzTraP2 26.3.1"}, "notes": ["A carrier's mass is the harmonic mean over directions.", "The distance to the next band is the least at one k-point, among the states within 0.1 eV of the edge.", "A density-of-states mass is that of one band with both spins which would hold as many carriers.", "The moments are held in their order, which a real crystal may have lost at 300 K. Another order, even of nearly the same energy, can halve or double a heavy mass.", "Values are capped at 50 mₑ. A heavier mass is only rough, and the interpolation's noise can make it far too light.", "These masses can depend strongly on the U, and with the same U two codes differed by a quarter in one of our tests. Real carriers in such a crystal may hop as small polarons, which are left out.", "Coordinates of k are in the reciprocal axes of the conventional cell.", "The remaining notes are on the crystal's structure and ground state.", "In our tests on oxides, the gap in r²SCAN with a U missed measured ones by 0.5 eV on average, and was about as often too wide as too narrow.", "r²SCAN+U can choose the wrong magnetic order, or give one to a crystal that really has none."], "caution": "Some of these results are doubtful; see the notes after them.", "structure": {"cell": {"a": 12.538, "b": 5.415, "c": 5.415}, "sites": [["Sr", "8d", 0.3552, 0, 0], ["Co", "4a", 0, 0, 0], ["O", "8d", 0.1585, 0, 0], ["O", "8f", 0, 0.2301, 0.2301]], "relaxed_in": "r²SCAN+U (U = 2.3 eV on Co)", "starting_structure": "a calculated one from the Alexandria database"}, "values": {"electron_mass_mₑ": 5.2, "electron_masses_by_direction_mₑ": {"along b": 3.4, "along c": 3.5, "along a": "over 50"}, "electron_density_of_states_mass_mₑ": 6.1, "effective_density_of_conduction_states_at_300_K_per_cm3": 3.8e+20, "conduction_bottom_at": "Γ", "distance_to_the_next_conduction_band_of_its_spin_eV": 0.16, "distance_to_the_conduction_bottom_of_the_other_spin_eV": 0.22, "hole_mass_mₑ": 1.2, "hole_masses_by_direction_mₑ": {"along b": 0.91, "along c": 0.95, "along a": 2.8}, "hole_density_of_states_mass_mₑ": 2.5, "effective_density_of_valence_states_at_300_K_per_cm3": 9.7e+19, "valence_top_at": "near k = (0.94, 0.37, 0)", "distance_to_the_next_valence_band_of_its_spin_eV": 0.15, "distance_to_the_valence_top_of_the_other_spin_eV": 0.13}, "ground_state": {"method": "r²SCAN+U", "program": "dft", "energy_above_hull_meV_per_atom": 0, "magnetic_order": "ferromagnetic", "kind_of_order_is_decided_in_this_method": false}, "notes_on_the_results": {"notes": ["Electrons, whose edge lies at Γ: 3.44 mₑ along b, 3.46 along c and over 1700 along a, with a harmonic mean of 5.17. Their density-of-states mass, that of one band with both spins which would hold as many carriers as all their valleys do, is 6.14 mₑ. At the edge's own wavevector, the next band of its spin lies 0.16 eV higher. Among the states within 0.1 eV of the edge, that vertical distance is no smaller. The other spin's edge lies about 0.22 eV higher.", "The gap of these bands, 0.78 eV, is well under HSE06's, 1.75, but HSE06 can overstate the gaps of such compounds, so either may be the nearer.", "The remaining notes are on the crystal's structure and ground state.", "The crystal's relaxation began in space group C2/m with 28 atoms in the primitive cell, and ended within 0.03 Å of the higher symmetry of space group Cmce.", "The magnetic order is undecided, since the lowest states are too close to rank with confidence."], "on_the_method": {"known_error": "We have no test on magnets or on bands as narrow as its electrons', whose masses depend strongly on the functional and the U, and whose real carriers often hop as small polarons."}}, "run_times": {"this_property": ["r²SCAN+U single point with band energies, 7 runs (14 atoms, 200 k-points, spin-polarised): from 7 s (bands at 2 k-points) to 28 s (bands at 320 k-points) on 16 vCPUs (AMD EPYC), summing to 2.4 min.", "BoltzTraP2, band interpolation and Boltzmann transport (14 atoms, 14 bands, 627 irreducible k-points): 27 s on 4 vCPUs (AMD EPYC).", "Together these used 39 vCPU-minutes."]}}